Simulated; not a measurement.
{"formula": "ScZrRh6", "space_group": "P6_3/mmc", "property": "orbital make-up of the electronic states", "method": {"name": "r²SCAN, with Löwdin's projections of the states", "program": "our DFT code", "known_error": "In our tests on 61 crystals, our DFT code and VASP agreed within 0.05 eV on a centre and 1 point on a share nine times in ten, but another choice of orbitals often changes a share by 10 to 60% of itself, and typically moves a centre by 0.1 eV, or by 0.3 for an early metal's d and 0.7 for a metal's p."}, "notes": ["Our DFT code projects the states on free atoms' orbitals, made orthogonal by Löwdin's method, and our own script averages over energy, so counts and shares are approximate.", "A shell's centre is the mean energy of the middle 80% of its filled states, over all its element's atoms, and its marks are the means around their 10% and 90% points. Its count includes its share of the bonds, so a formally empty shell has one too.", "Energies are from the Fermi level, and states are counted down to −12 eV, or −17 for Sc 3d and Zr 4d. A shell may have gaps between its marks, so its centre is a mean and needn't be a level. Weight in a distant band can pull a mark far out, and the centre too.", "Densities of states are of both spins, and are converged to about 5%, except beside narrow peaks and in dips. Those at the Fermi level are averaged over about 0.1 eV, so beside a steep edge they take in its tail.", "The rest of the states lies in shells that aren't named, such as most elements' outer s, or in no orbital, as between the atoms. Most metals' empty p shells aren't projected on, so their neighbours' counts and shares take in part of that weight.", "The d shell of Sc is wide enough to take in part of the neighbours' states, so its weight in the filled states and at the Fermi level can be too high."], "values": {"filled_shells": {"Sc 3d": {"electrons_per_atom": 1.8, "centre_eV": -2.57, "lower_mark_eV": -4.6, "upper_mark_eV": -0.6}, "Zr 4d": {"electrons_per_atom": 2.9, "centre_eV": -2.85, "lower_mark_eV": -4.9, "upper_mark_eV": -0.6}, "Rh 4d": {"electrons_per_atom": 8.3, "centre_eV": -2.63, "lower_mark_eV": -4.6, "upper_mark_eV": -0.8}}, "states_at_the_fermi_level_per_eV_per_atom": 0.97, "mean_states_per_eV_per_atom_in_ranges_from_the_fermi_level": {"−1.5 to 0 eV": 1.26, "−0.3 to 0 eV": 0.74, "0 to 0.3 eV": 1.05, "0 to 1.5 eV": 0.57}, "shares_at_the_fermi_level_percent": {"Rh 4d": 61, "Zr 4d": 14, "Sc 3d": 8, "the rest": 18}, "states_at_the_fermi_level_per_eV_per_atom_of_its_element": {"Sc 3d": 0.63, "Zr 4d": 1.06, "Rh 4d": 0.79}}, "structure": {"cell": {"a": 5.567, "c": 8.967}, "sites": [["Sc", "2c", "1/3", "2/3", 0.25], ["Zr", "2a", 0, 0, 0], ["Rh", "6g", 0.5, 0, 0], ["Rh", "6h", 0.8292, 0.6584, 0.25]], "relaxed_in": "r²SCAN", "starting_structure": "a calculated one, made by putting other elements into a structure from the Materials Project or the Crystallography Open Database and relaxing it with the learned potential PET-OMat"}, "ground_state": {"method": "r²SCAN", "program": "our DFT code", "energy_above_hull_meV_per_atom": 34, "magnetic_order": "none"}, "notes_on_the_results": {"notes": ["Within 1.5 eV of the Fermi level the density of states, per eV and atom and averaged over about 0.1 eV, is highest (1.79) at the lower end of that range. Within 1.5 eV of the Fermi level it is lowest (0.049) at +1.45 eV.", "The remaining notes are on the crystal's structure and ground state.", "Another structure of this formula, one built by analogy with a form of UScRh₆, in space group P4/mmm, lies 33 meV per atom below the crystal."]}, "run_times": {"this_property": ["Our DFT code, r²SCAN single point with density of states (16 atoms, 256 k-points, 1,568-point k-mesh for the density of states): 60 s on 16 vCPUs (Intel Xeon)."]}}